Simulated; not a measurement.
{"formula": "FeNi7", "space_group": "Fm-3m", "property": "phonon-limited electrical resistivity", "method": {"name": "Harmonic phonons and their coupling to each spin's electrons by linear response in PBEsol, without spin–orbit coupling, and then the Boltzmann equation with the spins held in the ground state's order, whose result our own script scales to the converged plasma energies", "program": "dft", "known_error": "It leaves out magnons and disorder of the spins, and in our tests it gave 0.24 to 0.79 times the measured resistivities of seven magnets that are ordered at 300 K, and Fe's current a polarisation of 21%, against 77% measured in a film (arXiv:2412.20531)."}, "notes": ["Its metals are perfectly ordered here, and a real alloy of them may not be. The resistivity is the ordered model's. Scattering by disorder is left out, and can far outweigh the phonons', so the disordered alloy's may be many times higher.", "The mesh of phonons stands for a supercell 12 Å wide.", "The current is shared between the spins by Ziman's formula, as if only phonons scattered, and no collision flipped a spin.", "Magnons and disorder of the spins are left out. They add to the resistivity and mix the two spins' currents, the more so the nearer the ordering temperature is, which isn't calculated here.", "A magnet's phonons are interpolated plainly, with no correction from the mesh for the Fermi surface, which can put λ a fifth or more off.", "These numbers are for spins that are held in order, which can itself make directions differ. If the real crystal orders only below 300 K, or not at all, then at 300 K its current isn't polarised, and any disordered moments may scatter more than the phonons do.", "It's in PBEsol since we don't run r²SCAN's linear response on magnets.", "The remaining notes are on the crystal's structure and ground state.", "r²SCAN puts the magnetic metals Cr, Fe and Co too low in energy beside many of their compounds, so one that has been made can seem unstable, most of all where that element is among its competing phases.", "r²SCAN can give a metal moments that are too large, or that the real one lacks, and can choose the wrong order."], "caution": "Some of these results are doubtful; see the notes after them.", "values": {"resistivity_300K_microohm_cm": 2.0, "current_weighted_mean_free_path_300K_nm": 66, "currents_spin_polarisation_towards_the_majority_percent": 87, "carriers_by_spin": {"majority": {"plasma_energy_eV": 5.2, "states_at_fermi_level_per_eV_per_atom": 0.16, "electron_phonon_coupling_lambda": 0.058, "transport_electron_phonon_coupling": 0.058}, "minority": {"plasma_energy_eV": 3.2, "states_at_fermi_level_per_eV_per_atom": 1.04, "electron_phonon_coupling_lambda": 0.3, "transport_electron_phonon_coupling": 0.32}}}, "structure": {"cell": {"a": 6.991}, "sites": [["Fe", "4a", 0, 0, 0], ["Ni", "4b", 0.5, 0.5, 0.5], ["Ni", "24d", 0, 0.25, 0.25]], "relaxed_in": "r²SCAN", "starting_structure": "a calculated one from the Alexandria database"}, "ground_state": {"method": "r²SCAN", "program": "dft", "energy_above_hull_meV_per_atom": 17, "magnetic_order": "ferromagnetic"}, "notes_on_the_results": {"notes": ["The values aren't for the structure given, but for the one to which it relaxes again in PBEsol, where its volume is 1.7% smaller. The moments within its atoms' spheres are 14% below the ground state's, and its net moment is 7.09 μB per formula unit, against the ground state's 7.98.", "Any mean free path isn't scaled to the converged plasma energies, and its convergence wasn't checked. With an eighth of the points on the mesh for the Fermi surface, the resistivity differs by 1%. For any spin that carries much of the current, the full mesh's density of states is within 3% of the converged one. The phonons' own mesh wasn't refined. At q = (0.5, 0.5, 0.5) in the reciprocal axes of the cell that is given, where a distortion would double the primitive cell, the phonons are merely interpolated, so an instability there could be missed."]}, "run_times": {"this_property": ["PBEsol single point, 2 runs (8 atoms, spin-polarised): 4 s (5×5×5 k-mesh) and 9 s (1,024 k-points) on 4 vCPUs (Intel Xeon).", "PBEsol relaxation (8 atoms, 432 k-points, spin-polarised, 6 steps): 10 s on 4 vCPUs (Intel Xeon).", "PBEsol DFPT electron–phonon coupling with its ground state and Boltzmann resistivity (8 atoms, 432 k-points, 16-point q-mesh, 8,192-point fine k- and q-mesh, spin-polarised): 29 min on 60 vCPUs (Intel Xeon).", "Together these used 30 vCPU-hours."]}}